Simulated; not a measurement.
{"material": "amorphous SiO₂/largely crystalline HfO₂ with an oxide layer of 75% Zr and 25% Y", "family": "dipole layers between amorphous silica and largely crystalline hafnia", "design": {"dopant": "Y", "codopant": "Zr", "share": 75}, "added_cations_1e14_per_cm2": {"Y": 1.81, "Zr": 5.44}, "method": "Learned potentials made this structure. NEP89 quenched the two films, and PET-MAD relaxed them, and then, with every mass set to 25 u, melted the middle of the stack at 5000 K, held it at 3200 K for 4.5 ps, cooled it to 1400 K in 9 ps and then to 100 K, and relaxed it. r²SCAN at 500 eV (PAW, Γ point, dipole correction) then relaxed it for up to 12 steps, towards 0.12 eV/Å. Atoms tagged 0 stayed where the potentials put them, and those tagged 2 moved as one body. The undoped stacks' and crystalline oxides' values were calculated beforehand in the DFT code, with the same PAW files. A threshold shift is the vacuum step of a blank, which is the same stack with a layer of HfO₂, less this stack's.", "check_against_measurements": "This method missed its check: for six elements, differences between mean shifts were 0.32 V off, where 0.25 was allowed and predicting no change gives 0.44. That supports a large change's direction, and not its size. The other quantities are unchecked. Measured with Y alone, in other stacks: −0.14 V for 0.1 nm of its oxide, and −0.22 V for 0.7 nm (Zheng et al., IEEE Transactions on Electron Devices, 2022). No measured shift was compared for Zr.", "limits": "There is no silicon channel, gate metal or fixed charge, and the layer was put at the interface by hand. The potentials have no explicit long-range electrostatics. PET-MAD's energies favour large dipoles more than r²SCAN's do, so it probably exaggerates differences between layers. The slab's free faces can set its gap. The melt's height is fixed by an assumed volume for each oxide, which the added thickness mostly repeats.", "note": "This is one small glass. Its step scatters from glass to glass by 0.6 to 1.2 V, depending on the layer, so only the mean of many is a prediction. A state's shares are as the DFT code divides it among the atoms, and another division would give other shares.", "zero_of_the_shifts": "The blank only adds HfO₂ to HfO₂, which should shift nothing, yet its vacuum step lies 0.26 ± 0.05 V from that of the stack with no layer, for an unknown cause. So the zero of these shifts is unsure by about that much, and those from the blank were mostly more negative than the measured ones. This layer's mean shift is negative from the blank and positive from the stack with no layer, so the calculation doesn't show which way it moves a threshold.", "threshold_shift_of_all_cells_V": {"mean": -0.12, "standard_error": 0.061, "cells": 127, "mean_from_the_stack_with_no_layer": 0.141}, "r2SCAN": {"vacuum_step_hafnia_less_silica_eV": -2.961, "slab_gap_eV": 3.298, "highest_filled_state_shares": {"O": 0.96, "Si": 0.04, "Hf": 0.0, "Zr": 0.0, "Y": 0.0}, "lowest_empty_state_shares": {"O": 0.39, "Si": 0.0, "Hf": 0.59, "Zr": 0.02, "Y": 0.0}, "threshold_shift_V": 1.436, "largest_force_left_eV_per_angstrom": 0.105, "dopants": {"Y": {"effective_coordination_number": 5.01, "oxygen_bond_angstrom": 2.224, "share_of_its_oxygens_on_Si": 0.67, "share_of_its_oxygens_on_Hf": 0.33}, "Zr": {"effective_coordination_number": 5.7, "oxygen_bond_angstrom": 2.1, "share_of_its_oxygens_on_Si": 0.33, "share_of_its_oxygens_on_Hf": 0.67}}, "Si_O_Si_bridges": 40, "oxygens_on_one_Si": 16, "O_O_bonds": 0}, "structure_from_the_learned_potentials": {"cell_angstrom": [10.5, 10.5, 29.0], "elements": "O Si Si O O O Si O O O O Si O Si Si O Si Si O O O Si Si O O O O O O O O O Si O O O Si Si O O O Si O O O O Si O Si O Si O O O O Si O O Si Si O O Si Si O O Si O Si O O O Hf O O Hf O O Hf O O O Hf Hf Hf O O Hf O O Hf O O Hf O O O Hf O O O O O O Hf Hf O O O O O O O O O O O Hf Hf O O O O O O Hf Hf O O Hf O O Hf Hf Hf O O O O Hf O Hf Hf Hf O O O O O Zr O O O O O Zr O Zr O Y Zr Zr Zr O Y O O", "tags": "11011110011110101111101110110111100101000000001100000110011111001001000012212211222112212211122211111112211121121222122111212212221122222111122111111111111111111111111", "positions_angstrom": [[2.262, 4.217, 11.818], [1.562, 7.934, 9.374], [0.545, 3.571, 8.826], [0.3, 0.211, 12.302], [10.296, 4.432, 9.96], [1.683, 2.73, 9.656], [5.843, 2.881, 10.889], [4.433, 6.752, 5.239], [5.133, 9.379, 5.735], [9.701, 9.141, 10.589], [4.872, 5.538, 9.44], [9.861, 5.911, 10.46], [8.879, 4.818, 15.081], [8.955, 9.348, 6.876], [4.993, 9.592, 12.11], [5.259, 4.156, 5.295], [0.506, 9.24, 11.606], [7.454, 9.338, 13.494], [6.244, 4.154, 15.407], [6.183, 1.471, 10.168], [9.157, 2.079, 13.215], [8.358, 6.497, 8.129], [2.421, 5.004, 13.218], [7.883, 4.292, 17.523], [2.629, 1.635, 11.922], [4.256, 7.725, 7.676], [8.514, 6.395, 9.715], [0.355, 6.971, 9.758], [6.817, 6.023, 8.053], [6.992, 10.409, 14.684], [0.703, 8.265, 12.905], [3.554, 9.259, 12.805], [5.945, 0.053, 9.466], [9.848, 2.943, 7.852], [9.446, 10.3, 8.09], [5.23, 0.574, 12.78], [4.066, 5.213, 5.673], [2.701, 2.912, 10.947], [5.896, 3.523, 7.705], [5.955, 1.586, 5.78], [10.474, 4.151, 5.562], [6.244, 3.152, 6.159], [1.408, 8.662, 7.913], [2.59, 8.597, 5.672], [10.284, 9.016, 5.95], [8.441, 7.936, 7.449], [7.578, 4.925, 16.03], [6.188, 8.65, 12.735], [6.064, 0.06, 6.393], [7.864, 3.404, 5.973], [1.165, 8.214, 6.38], [2.559, 4.74, 5.226], [1.379, 4.453, 7.729], [7.384, 9.811, 9.485], [3.607, 7.028, 15.904], [1.242, 4.994, 6.177], [0.971, 6.608, 6.208], [2.717, 6.819, 9.425], [9.325, 0.919, 12.118], [8.936, 10.245, 9.649], [4.989, 9.672, 10.481], [6.735, 3.988, 10.08], [9.262, 3.897, 6.637], [3.867, 6.323, 8.466], [10.412, 2.022, 16.538], [5.434, 0.229, 7.893], [4.122, 8.143, 6.078], [1.732, 9.054, 10.542], [6.134, 4.733, 8.767], [9.126, 5.378, 7.279], [7.634, 10.082, 6.236], [3.843, 5.244, 7.272], [10.436, 2.264, 18.533], [5.4, 7.623, 21.958], [5.399, 10.346, 21.764], [4.424, 5.041, 15.849], [8.9, 7.622, 21.956], [7.152, 5.136, 23.719], [7.064, 7.382, 18.029], [7.143, 0.92, 20.064], [8.902, 10.346, 21.765], [0.149, 2.696, 23.769], [8.9, 3.844, 23.346], [9.045, 5.134, 19.403], [8.766, 9.97, 19.695], [3.649, 5.137, 23.719], [8.898, 2.372, 21.956], [1.484, 0.53, 16.238], [3.649, 7.945, 23.771], [7.15, 2.695, 23.774], [0.242, 7.984, 17.423], [0.241, 1.034, 20.113], [8.778, 3.095, 19.404], [8.901, 9.093, 23.348], [0.15, 7.945, 23.771], [0.151, 10.387, 23.722], [8.468, 8.423, 14.32], [3.894, 2.387, 18.477], [3.631, 6.434, 20.081], [4.514, 1.783, 14.898], [0.501, 4.159, 18.715], [7.124, 6.005, 19.796], [9.2, 6.688, 18.063], [0.149, 5.137, 23.719], [1.901, 3.843, 23.346], [3.621, 7.715, 17.926], [5.708, 3.338, 18.996], [5.456, 8.676, 17.906], [7.15, 10.386, 23.722], [1.982, 1.354, 18.117], [5.402, 1.005, 18.083], [8.902, 5.096, 21.762], [3.638, 1.028, 20.1], [1.901, 10.346, 21.764], [5.401, 5.097, 21.763], [5.401, 2.372, 21.959], [0.097, 9.102, 19.262], [5.401, 3.843, 23.346], [7.15, 6.508, 22.246], [1.776, 6.737, 18.158], [2.868, 6.541, 13.024], [3.355, 3.909, 19.708], [1.901, 2.371, 21.957], [7.469, 1.794, 16.189], [3.65, 2.696, 23.772], [3.65, 1.256, 22.247], [5.162, 5.097, 19.681], [7.151, 7.945, 23.773], [1.899, 5.097, 21.763], [1.9, 9.093, 23.347], [10.399, 9.833, 16.231], [0.1, 6.183, 20.228], [0.149, 6.507, 22.245], [5.401, 9.093, 23.348], [0.149, 1.257, 22.246], [1.9, 7.623, 21.955], [3.65, 10.387, 23.722], [2.098, 9.261, 17.601], [3.563, 4.424, 14.23], [1.857, 5.349, 19.642], [3.596, 9.022, 19.64], [7.149, 1.257, 22.248], [3.65, 6.508, 22.245], [1.943, 10.208, 19.559], [0.792, 7.44, 15.549], [7.169, 8.788, 19.811], [7.073, 6.46, 16.242], [4.259, 3.102, 10.547], [8.841, 0.821, 18.156], [6.267, 1.925, 14.201], [0.985, 4.94, 13.995], [9.646, 5.979, 12.018], [2.63, 9.896, 15.044], [1.684, 1.765, 14.682], [8.144, 10.331, 12.427], [2.387, 7.981, 14.26], [9.149, 1.148, 10.492], [5.436, 10.065, 19.564], [8.253, 8.971, 17.471], [9.803, 6.665, 13.962], [8.469, 10.443, 16.175], [7.236, 2.275, 18.188], [3.248, 0.825, 13.602], [5.066, 6.09, 17.93], [10.416, 3.163, 14.593], [6.22, 2.945, 12.468], [3.624, 3.707, 17.003]]}, "structure_after_r2SCAN": {"cell_angstrom": [10.5, 10.5, 29.0], "elements": "O Si Si O O O Si O O O O Si O Si Si O Si Si O O O Si Si O O O O O O O O O Si O O O Si Si O O O Si O O O O Si O Si O Si O O O O Si O O Si Si O O Si Si O O Si O Si O O O Hf O O Hf O O Hf O O O Hf Hf Hf O O Hf O O Hf O O Hf O O O Hf O O O O O O Hf Hf O O O O O O O O O O O Hf Hf O O O O O O Hf Hf O O Hf O O Hf Hf Hf O O O O Hf O Hf Hf Hf O O O O O Zr O O O O O Zr O Zr O Y Zr Zr Zr O Y O O", "tags": "11011110011110101111101110110111100101000000001100000110011111001001000012212211222112212211122211111112211121121222122111212212221122222111122111111111111111111111111", "positions_angstrom": [[2.227, 4.314, 11.645], [1.561, 7.944, 9.38], [0.545, 3.571, 8.826], [0.218, 0.21, 12.26], [10.309, 4.43, 9.961], [1.68, 2.696, 9.587], [5.82, 2.896, 10.84], [4.433, 6.752, 5.239], [5.133, 9.379, 5.735], [9.61, 9.144, 10.548], [4.872, 5.542, 9.444], [9.851, 5.89, 10.477], [8.722, 4.932, 14.983], [8.955, 9.348, 6.876], [4.844, 9.665, 12.03], [5.259, 4.156, 5.295], [0.424, 9.258, 11.515], [7.311, 9.456, 13.386], [6.066, 4.198, 15.186], [6.189, 1.474, 10.17], [9.126, 2.169, 13.057], [8.358, 6.497, 8.129], [2.369, 5.124, 13.028], [7.559, 4.447, 17.349], [2.499, 1.73, 11.86], [4.256, 7.725, 7.676], [8.548, 6.426, 9.704], [0.401, 6.994, 9.946], [6.817, 6.023, 8.053], [6.817, 10.546, 14.543], [0.554, 8.246, 12.786], [3.412, 9.314, 12.725], [5.911, 0.072, 9.448], [9.848, 2.943, 7.852], [9.446, 10.3, 8.09], [5.039, 0.659, 12.693], [4.066, 5.213, 5.673], [2.678, 2.962, 10.852], [5.896, 3.523, 7.705], [5.955, 1.586, 5.78], [10.474, 4.151, 5.562], [6.244, 3.152, 6.159], [1.408, 8.662, 7.913], [2.59, 8.597, 5.672], [10.284, 9.016, 5.95], [8.441, 7.936, 7.449], [7.348, 5.023, 15.82], [6.051, 8.747, 12.658], [6.064, 0.06, 6.393], [7.864, 3.404, 5.973], [1.165, 8.214, 6.38], [2.559, 4.74, 5.226], [1.379, 4.453, 7.729], [7.335, 9.807, 9.476], [3.377, 7.138, 15.724], [1.242, 4.994, 6.177], [0.971, 6.608, 6.208], [2.716, 6.832, 9.421], [9.268, 0.963, 12.02], [8.879, 10.258, 9.605], [4.882, 9.726, 10.412], [6.748, 3.994, 10.071], [9.262, 3.897, 6.637], [3.867, 6.323, 8.466], [10.023, 1.979, 16.237], [5.434, 0.229, 7.893], [4.122, 8.143, 6.078], [1.684, 9.134, 10.494], [6.134, 4.733, 8.767], [9.126, 5.378, 7.279], [7.634, 10.082, 6.236], [3.843, 5.244, 7.272], [10.117, 2.365, 18.241], [5.052, 7.727, 21.672], [5.051, 10.45, 21.479], [4.308, 5.229, 15.637], [8.551, 7.726, 21.671], [6.803, 5.24, 23.434], [6.731, 7.515, 17.77], [6.802, 1.02, 19.799], [8.554, 10.45, 21.479], [-0.199, 2.8, 23.484], [8.552, 3.948, 23.06], [8.696, 5.241, 19.13], [8.404, 10.028, 19.408], [3.301, 5.241, 23.434], [8.55, 2.476, 21.671], [1.194, 0.578, 16.013], [3.301, 8.049, 23.486], [6.801, 2.799, 23.489], [-0.028, 8.051, 17.205], [-0.034, 1.197, 19.84], [8.492, 3.208, 19.175], [8.553, 9.197, 23.062], [-0.198, 8.049, 23.485], [-0.198, 10.491, 23.436], [8.305, 8.55, 14.242], [3.575, 2.515, 18.175], [3.287, 6.534, 19.787], [4.261, 1.83, 14.847], [0.166, 4.273, 18.358], [6.794, 6.123, 19.567], [8.828, 6.849, 17.806], [-0.2, 5.241, 23.434], [1.552, 3.947, 23.06], [3.317, 7.819, 17.771], [5.388, 3.431, 18.8], [5.108, 8.819, 17.67], [6.801, 10.49, 23.436], [1.669, 1.492, 17.835], [5.065, 1.134, 17.822], [8.553, 5.2, 21.476], [3.307, 1.151, 19.819], [1.552, 10.449, 21.479], [5.052, 5.201, 21.478], [5.052, 2.476, 21.673], [-0.228, 9.224, 19.047], [5.052, 3.947, 23.061], [6.801, 6.612, 21.96], [1.48, 6.82, 17.916], [2.838, 6.655, 12.822], [3.021, 4.002, 19.447], [1.552, 2.475, 21.671], [7.194, 1.952, 16.044], [3.302, 2.8, 23.487], [3.301, 1.36, 21.962], [4.834, 5.197, 19.414], [6.802, 8.049, 23.488], [1.551, 5.2, 21.477], [1.552, 9.196, 23.061], [10.138, 9.848, 16.079], [-0.231, 6.27, 19.942], [-0.199, 6.611, 21.96], [5.052, 9.197, 23.062], [-0.2, 1.361, 21.961], [1.551, 7.727, 21.669], [3.302, 10.491, 23.437], [1.815, 9.362, 17.42], [3.521, 4.539, 14.024], [1.511, 5.411, 19.347], [3.271, 9.13, 19.457], [6.801, 1.361, 21.962], [3.301, 6.612, 21.96], [1.617, 10.33, 19.309], [0.575, 7.494, 15.401], [6.797, 8.874, 19.596], [6.72, 6.532, 15.968], [4.24, 3.092, 10.475], [8.547, 0.959, 17.968], [6.018, 2.04, 14.148], [0.959, 5.09, 13.853], [9.511, 5.849, 12.015], [2.338, 9.938, 14.872], [1.506, 1.88, 14.56], [8.051, 10.422, 12.339], [2.227, 8.012, 14.096], [9.13, 1.175, 10.402], [5.087, 10.187, 19.293], [7.857, 9.188, 17.294], [9.602, 6.774, 13.844], [8.286, 10.639, 15.992], [6.915, 2.389, 18.004], [3.066, 0.875, 13.504], [4.83, 6.255, 17.72], [10.305, 3.325, 14.367], [6.142, 3.01, 12.422], [3.426, 3.947, 16.796]]}, "run_times": ["melt and quench of 2 cells with the learned potential PET-MAD, 64 runs (167 atoms): 2,131 to 6,857 s each on 4 vCPUs (AMD EPYC, Intel Xeon).", "r²SCAN relaxation, 127 runs (167 atoms): 118 to 1,053 s each on 16 vCPUs (AMD EPYC, Intel Xeon).", "HSE06 single point, 4 runs (167 atoms): 379 to 1,100 s each on 16 vCPUs (AMD EPYC)."]}